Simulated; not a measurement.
{"formula": "Li4MnSi2S7", "space_group": "Cc", "property": "relaxed structure and formation energy", "method": {"name": "r²SCAN", "program": "dft", "known_error": "On compounds other than oxides and halides in our tests, it missed measured formation enthalpies by 0.06 eV per atom and volumes by 1.6% on average. Its competing phases and elements may have used any of our builds. Put on one zero, their energies agreed within 0.13 meV per atom in nine of ten, but about one magnetic run in fifty ended in another state."}, "notes": ["A learned potential took the relaxation's first steps, and DFT finished it. No distortion of lower symmetry was looked for, except any that an order of spins or orbitals brings, so the crystal may be unstable against one.", "The hull is built from a list of measured and predicted phases of these elements, in the same method. Most of those were relaxed by a learned potential and then loosely by DFT, which in a few left the potential's cell as it was.", "In our tests the cohesive energies of 22 transition metals missed by 0.4 eV per atom on average, and a compound carries its elements' errors in proportion.", "A label such as Li1 counts that element's sites, in the structure's order.", "Our list of phases has no other structure of this formula, so none was compared.", "Its gap is called direct or indirect in the zone of the magnetic cell, which is twice as large as the crystal's primitive cell and folds its bands.", "r²SCAN can choose the wrong magnetic order, or give one to a crystal that really has none."], "caution": "Some of these results are doubtful; see the notes after them.", "values": {"formation_energy_eV_per_atom": -1.208, "energy_above_hull_meV_per_atom": 0, "cohesive_energy_eV_per_atom": 4.03, "band_gap_eV": 3.01, "gap_is_direct": false, "least_direct_gap_eV": 3.03, "density_g_per_cm3": 2.17, "volume_Å3_per_atom": 19.82, "magnetic_order": "antiferromagnetic", "kind_of_order_is_decided_in_this_method": true, "net_moment_μB_per_formula_unit": 0.0, "dimensions_of_bonding": 3, "is_polar": true, "nearest_neighbours_Å": {"Si–S": 2.09, "Li–S": 2.38, "Mn–S": 2.39}, "neighbours": {"Li1 and Li4": "4 S at 2.39 to 2.54 Å [LiS₄ tetrahedron, angles 102 to 117°]", "Li2 and Li3": "4 S at 2.38 to 2.55 Å [LiS₄ tetrahedron, angles 103 to 114°]", "Mn": "4 S at 2.39 to 2.44 Å [MnS₄ tetrahedron, angles 101 to 115°]", "Si1 and Si2": "4 S at 2.09 to 2.23 Å [SiS₄ tetrahedron, angles 102 to 117°]", "S1, S5, S6 and S7": "1 Si at 2.11 to 2.14 Å, 1 Mn at 2.39 to 2.44 Å and 2 Li at 2.42 to 2.53 Å", "S2 and S3": "1 Si at 2.09 Å and 3 Li at 2.38 to 2.44 Å", "S4": "2 Si at 2.20 and 2.23 Å (112° apart) and 2 Li at 2.54 and 2.55 Å"}, "shortest_distances_of_other_pairs_Å": {"Li–Li": 3.64, "Li–Si": 3.65, "Si–Si": 3.67, "Mn–Si": 3.68, "Li–Mn": 3.68}, "lowest_mixture_of_other_formulas": [{"formula": "Li2MnSiS4", "space_group": "Pna2_1", "share_of_atoms": 0.571, "formation_energy_eV_per_atom": -1.206, "structure_is_by_analogy": true}, {"formula": "Li2SiS3", "space_group": "Cmc2_1", "share_of_atoms": 0.429, "formation_energy_eV_per_atom": -1.208, "structure_is_from": "the Materials Project"}], "energy_above_that_mixture_meV_per_atom": -1}, "structure": {"cell": {"a": 16.667, "b": 6.625, "c": 10.089, "beta": 94.86}, "sites": [["Li", "4a", 0, 0.1421, 0], ["Li", "4a", 0.0665, 0.3259, 0.3437], ["Li", "4a", 0.207, 0.3158, 0.0629], ["Li", "4a", 0.2767, 0.1679, 0.4267], ["Mn", "4a", 0.4263, 0.1784, 0.1496], ["Si", "4a", 0.1373, 0.1687, 0.7236], ["Si", "4a", 0.3485, 0.3243, 0.7869], ["S", "4a", 0.0459, 0.1962, 0.5627], ["S", "4a", 0.1016, 0.3269, 0.8881], ["S", "4a", 0.1701, 0.1334, 0.2542], ["S", "4a", 0.2411, 0.3267, 0.6436], ["S", "4a", 0.3224, 0.1765, 0.9637], ["S", "4a", 0.3808, 0.3725, 0.3326], ["S", "4a", 0.4425, 0.1813, 0.6934]], "relaxed_in": "r²SCAN", "before_relaxation": {"source": "a guess, made by putting other elements into another crystal's structure, and relaxing or resizing it with learned potentials", "space_group": "Cc", "cell": {"a": 16.772, "b": 6.643, "c": 10.085, "beta": 94.66}, "sites": [["Li", "4a", 0, 0.1407, 0], ["Li", "4a", 0.0664, 0.3273, 0.3439], ["Li", "4a", 0.2081, 0.3156, 0.0646], ["Li", "4a", 0.2779, 0.1676, 0.4267], ["Mn", "4a", 0.4272, 0.1816, 0.1487], ["Si", "4a", 0.1382, 0.1685, 0.7253], ["Si", "4a", 0.3491, 0.3225, 0.7865], ["S", "4a", 0.0477, 0.1955, 0.5643], ["S", "4a", 0.1025, 0.3261, 0.8897], ["S", "4a", 0.1705, 0.1327, 0.2561], ["S", "4a", 0.2418, 0.3249, 0.6453], ["S", "4a", 0.3234, 0.1765, 0.9641], ["S", "4a", 0.3816, 0.3753, 0.3322], ["S", "4a", 0.4426, 0.1795, 0.6932]]}}, "notes_on_the_results": {"notes": ["Through its 4 S, each Li shares corners with 5 to 6 Li (Li–S–Li 98 to 113°), 1 to 3 Mn and 4 to 5 Si. Through its 4 S, Mn shares corners with 8 Li and 4 Si. Through its 4 S, Si1 shares corners with 10 Li, 1 Mn and 1 Si (Si–S–Si 112°). Through its 4 S, Si2 shares corners with 8 Li, 3 Mn and 1 Si (Si–S–Si 112°).", "The formation energy is relative to bcc Li, antiferromagnetic δ-Mn (lower in r²SCAN than its usual form), diamond Si and orthorhombic S₈.", "The relaxed crystal is itself among the listed phases, one built by analogy with a form of Li₄MnGe₂S₇.", "Without a U, the gap in r²SCAN of a compound with moments on an open d shell can be several times too narrow."]}, "run_times": {"relaxation_and_ground_state": ["The learned potential PET-OMat, first guess at the structure, which DFT may not use (28 atoms): 13 s on 4 vCPUs (AMD EPYC).", "r²SCAN single point, 13 runs (spin-polarised): from 11 s (28 atoms, 24 k-points, light settings) to 2.0 min (56 atoms, 40 k-points) on 16 vCPUs, summing to 8.0 min.", "r²SCAN relaxation (28 atoms, 24 k-points, spin-polarised, 7 steps): 44 s on 16 vCPUs (Intel Xeon).", "r²SCAN single point with band energies, 3 runs (56 atoms, 40 k-points, spin-polarised): from 1.9 min (bands at 15 k-points) to 4.5 min (bands at 90 k-points) on 16 vCPUs (Intel Xeon), summing to 11 min.", "Together these used 5.2 vCPU-hours."]}}